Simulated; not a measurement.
{"formula": "Ag8Au4Ge", "space_group": "Pm", "property": "Mössbauer parameters", "of": {"nucleus": "197Au"}, "method": {"name": "r²SCAN", "program": "dft", "known_error": "Those of linear gold(I) were 11 to 38% too small, and those of square-planar gold(III) up to 1.9 mm/s off, most of all where the measured one is near zero."}, "notes": ["Spin–orbit coupling is left out, which can move the gradients at and beside Au. In our tests it moved some heavy elements' by next to nothing, and Bi's in Bi₂Se₃ by over half.", "Where the asymmetry is near 1, the signs and Vzz's axis say little."], "caution": "Some of these results are doubtful; see the notes after them.", "values": {"sites": {"Au1": {"isomer_shift_mm_per_s": null, "quadrupole_splitting_mm_per_s": -0.75, "Vzz_1e21_V_per_m2": -6.99, "asymmetry": 0.2, "Vzz_axis": "along b (towards a neighbouring Au)"}, "Au2": {"isomer_shift_mm_per_s": null, "quadrupole_splitting_mm_per_s": 1.11, "Vzz_1e21_V_per_m2": 9.26, "asymmetry": 0.91, "Vzz_axis": "at 39° to its shortest bond (to Ag)"}, "Au3": {"isomer_shift_mm_per_s": null, "quadrupole_splitting_mm_per_s": -0.78, "Vzz_1e21_V_per_m2": -7.26, "asymmetry": 0.24, "Vzz_axis": "along b (towards a neighbouring Au)"}, "Au4": {"isomer_shift_mm_per_s": null, "quadrupole_splitting_mm_per_s": 1.65, "Vzz_1e21_V_per_m2": 14.6, "asymmetry": 0.65, "Vzz_axis": "at 87° to its shortest bond (to Ge)"}}}, "structure": {"cell": {"a": 4.757, "b": 2.863, "c": 16.976, "beta": 97.08}, "sites": [["Ag", "1a", 0, 0, 0], ["Ag", "1a", 0.0982, 0, 0.472], ["Ag", "1a", 0.2213, 0, 0.7715], ["Ag", "1a", 0.6869, 0, 0.6781], ["Ag", "1b", 0.0322, 0.5, 0.3205], ["Ag", "1b", 0.4887, 0.5, 0.2249], ["Ag", "1b", 0.5304, 0.5, 0.0644], ["Ag", "1b", 0.6226, 0.5, 0.5262], ["Au", "1a", 0.5563, 0, 0.3758], ["Au", "1a", 0.9733, 0, 0.1671], ["Au", "1b", 0.1651, 0.5, 0.622], ["Au", "1b", 0.7748, 0.5, 0.835], ["Ge", "1a", 0.4522, 0, 0.9223]], "relaxed_in": "r²SCAN", "starting_structure": "a calculated one from the Alexandria database"}, "ground_state": {"method": "r²SCAN", "program": "dft", "energy_above_hull_meV_per_atom": 73, "magnetic_order": "none"}, "notes_on_the_results": {"notes": ["The parameters are for atoms at rest. Velocities are for the γ ray of 77.3 keV. The splitting has the sign of eQVzz, for the ground level's tabulated quadrupole moment Q of +547 mb (Stone, IAEA, INDC(NDS)-0833, 2021). A site's number counts its element's sites in the structure's order.", "At Au1 the isomer shift comes out as +1.08 mm/s.", "At Au1, a coarser mesh of k-points changes the quadrupole splitting by 0.05 mm/s.", "At Au2 the isomer shift comes out as +0.91 mm/s.", "At Au3 the isomer shift comes out as +1.10 mm/s.", "At Au3, a coarser mesh of k-points changes the quadrupole splitting by 0.05 mm/s.", "At Au4 the isomer shift comes out as +1.03 mm/s.", "By Löwdin's projections in the DFT code, Au2's d orbitals hold 9.80 electrons, and dxy + dx²−y² − (dxz + dyz)/2 − dz² is −0.02, with z along the axis of Vzz; Au3's d orbitals hold 9.79 electrons, and dxy + dx²−y² − (dxz + dyz)/2 − dz² is +0.02, with z along the axis of Vzz; Au4's d orbitals hold 9.72 electrons, and dxy + dx²−y² − (dxz + dyz)/2 − dz² is −0.08, with z along the axis of Vzz. These counts move charge from anions to cations, so they compare only between sites with like neighbours, and to about 0.03 electron. A positive imbalance makes Vzz more positive, but uneven p orbitals, which aren't counted, often outweigh it.", "The isomer shift is against a source in Pt, from the density at the nucleus by a straight line that is fitted to the measured shifts of 12 sites. It misses those by nearly a fifth of their range, so the shift isn't given as a value."]}, "run_times": {"this_property": ["r²SCAN single point with electric field gradients (13 atoms, 840 k-points): 60 s on 16 vCPUs (Intel Xeon).", "r²SCAN single point with electric field gradients on a coarser k-mesh as a check (13 atoms, 420 k-points): 3.7 min on 4 vCPUs (Intel Xeon).", "r²SCAN single point (13 atoms, 420 k-points): 1.7 min on 16 vCPUs (Intel Xeon).", "Together these used 57 vCPU-minutes."]}}